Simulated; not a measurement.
{"property": "adsorption energy", "adsorbate": "triazole", "adsorbate_name": "1,2,4-triazole", "adsorbate_formula": "C2H3N3", "surface": "TiN(111), with a full layer of O in the places of the next N, and H on one O in three", "series": ["Adsorption of aromatic rings on TiN(111), with a full layer of O in the places of the next N, and H on one O in three, changing the ring", "Adsorption of triazole on the metals, nitrides and oxides that meet in selective deposition, changing the surface", "Adsorption of triazole on TiN(111), changing how the surface is ended"], "definition": "The energy of the slab with one adsorbate, less those of the relaxed clean slab and the free adsorbate, so that a negative one means binding. It has no zero-point, thermal or spin–orbit term.", "method": "Plane-wave PAW DFT, with a dipole correction and Gaussian smearing of 0.2 eV, extrapolated to none. r²SCAN+rVV10 relaxed the slabs at a cutoff of 570 eV with a shifted 2×2 mesh, and their energies are single points with a shifted 3×3 mesh. rev-vdW-DF2 and vdW-DF2 each relaxed the lowest structure and its references again, with no search of its own (so a looser form may be lower in it) and with the slab scaled to its own lattice, at 510 eV (570 for vdW-DF2). The free adsorbate is in a box, at Γ with 0.01 eV of smearing. The DFT code's cutoffs are the middle of a smooth edge, and its single points have its search for lower electronic states. The slab's runs have no spin.", "slab": "The slab was cut from the bulk crystal, with 7 atomic layers, of which 4 are Ti. The lowest 3 are held at the bulk's places. A held layer of O covers its back. Its cell has 48 Ti, 36 N, 24 O and 4 H, and one adsorbate on one side, which is 1.08 per nm².", "search": "The learned potential PET-MAD with D3 and another learned potential proposed poses from 240 starts and 48 further moves. DFT took a few steps in 10 trials, and went on to relax 4. The search was for the whole molecule, and didn't look for its reactions, whose products may lie much lower. Starts were put in contact, so a barrier may lie between the gas and a structure here.", "known_errors": "This sort of face wasn't checked against measurements. On others r²SCAN+rVV10 mostly bound small adsorbates too strongly, with mean errors of 23% for atoms, radicals and CO on bare metals, 31% for other molecules there and 41% on bare conducting compounds. Against the RPA on its own structures, on Cu, Ru, Mo and TiN, r²SCAN+rVV10 bound molecules more strongly by 0.42 eV on average (44%, in 38 cases), and atoms and radicals by 0.45 eV (12%, in 17). rev-vdW-DF2 did so by 21% and 13%. In 70 random cases, two searches that were at least as thorough as this one differed by over 0.05 eV in five (by up to 1.2 eV, or about 50%), and in a sixth only one of them found a minimum with the molecule whole. So a lower structure is missed in a few per cent or more. In 25 cases, 1.3 to 2 times the area moved the energy by 0.02 eV on average (1%), and 0.19 at most. On ten metallic faces two more held layers moved CO's and O's energies by 0.06 eV on average (2%), and by 0.13 at most.", "notes": ["The full, ordered layer is an idealised ending."], "adsorption_energy_eV": {"r²SCAN+rVV10": -0.93, "rev-vdW-DF2": -0.9, "vdW-DF2": -0.78}, "agreement": "The 3 functionals agree on the sign. They span 0.15 eV, or 16% of r²SCAN+rVV10's value.", "log10_of_the_desorption_rate_per_s": {"about": "Only an estimate, which takes the binding energy for the barrier. Its prefactor of 1e16 per second is assumed, and could be off by two or three powers of ten. Each 0.1 eV of error in the energy is about another, and r²SCAN+rVV10 mostly binds too strongly, so the true rate is probably higher, and may lie outside the range. A reaction may come first.", "150 °C": {"r²SCAN+rVV10": 5, "range_over_the_functionals": [5, 7]}, "300 °C": {"r²SCAN+rVV10": 8, "range_over_the_functionals": [8, 9]}}, "in_r²SCAN+rVV10": {"geometry": {"about": "A bond here is a distance within 0.4 Å of the sum of two covalent radii, or 0.3 Å with H.", "binding": "No atom of it is within bonding distance of the surface. It donates 1 hydrogen bond and accepts 1 hydrogen bond.", "hydrogen_bonds_ang": [{"surface O–H···N": 1.6}, {"adsorbate N–H···O": 1.7}], "height_of_its_lowest_N_over_the_outermost_O_ang": 2.54, "its_most_changed_bonds_free_and_adsorbed_ang": {"N–H": [[1.006, 1.039]], "C–N": [[1.359, 1.349], [1.345, 1.337], [1.318, 1.325], [1.322, 1.324]], "N–N": [[1.35, 1.348]]}, "largest_move_in_the_slab_but_for_H_ang": {"Ti": 0.03}, "shortest_distance_to_its_periodic_images_ang": 7.0}, "parts_of_the_energy_eV": {"straining_the_slab": 0.14, "straining_the_adsorbate": 0.05, "joining_the_two_in_those_shapes": -1.12}, "rVV10's_term_within_the_whole_eV": -0.22, "bader_charges_e": {"net_on_the_adsorbate's_atoms": 0.04, "at_its_closest_bonds_before_and_after": {"surface H (which had bonds to 1 O)": [0.61, 0.65], "adsorbate N (which had bonds to 1 C and 1 N)": [-0.7, -0.77], "adsorbate H (which had bonds to 1 N)": [0.45, 0.54], "surface O (which had bonds to 3 Ti)": [-1.23, -1.28]}}, "dipole_of_the_free_adsorbate_debye": 2.85, "work_function_clean_and_covered_eV": [3.53, 3.99], "d_band_centre_of_the_clean_site_from_the_fermi_level_eV": {"Ti": 0.75}, "other_relaxed_structures": [{"binding": "No atom of it is within bonding distance of the surface. It donates 1 hydrogen bond and accepts 1 hydrogen bond. Within the slab 1 O–H bond opened and 1 O–H bond formed.", "energy_from_the_same_zero_eV": -0.93}, {"binding": "No atom of it is within bonding distance of the surface. It accepts 2 hydrogen bonds.", "energy_from_the_same_zero_eV": -0.85}], "structure": {"about": "In Å, from the slab's nearest atom, with z along the outward normal.", "cell_ang": [[10.347, 0.0, 0.0], [-5.174, 8.961, 0.0], [0.0, 0.0, 31.0]], "adsorbate": ["C 0.38 -0.09 2.76", "N 1.36 0.34 3.57", "C 2.21 0.92 2.73", "N 1.76 0.83 1.48", "N 0.57 0.19 1.48", "H -0.50 -0.61 3.10", "H 3.14 1.39 2.99", "H 2.15 1.15 0.57"], "nearest_atoms_of_the_slab": ["H 0.00 0.00 0.00", "O 2.46 1.47 -1.07", "O -0.12 -0.02 -1.02", "Ti 0.76 1.53 -2.13", "Ti 3.25 -0.02 -2.14", "O 2.46 -1.50 -1.09", "H 5.08 -0.06 -0.03", "O -0.12 2.97 -1.10", "H 2.46 4.49 -0.02", "Ti 3.37 2.90 -2.13", "O 5.05 -0.02 -0.99", "O 2.46 4.46 -0.98", "O 5.05 2.96 -1.09"]}}, "as_the_other_functionals_relaxed_it": {"rev-vdW-DF2": {"lattice_longer_by_percent": 0.1, "distance_from_its_H_to_Ti_ang": 3.06}, "vdW-DF2": {"lattice_longer_by_percent": 2.5, "distance_from_its_H_to_Ti_ang": 3.22}}, "orbital_levels_from_the_vacuum_eV": {"about": "An empty level within 1.2 eV of the vacuum is left out.", "r²SCAN+rVV10": {"free_adsorbate": {"highest_filled": -6.96}}}, "runs_below": "They are those on the slab with its adsorbate, and any that ran out of memory. The references' had like inputs, and are left out with their warnings. The first steps were stopped after six on purpose, which the DFT code can call a failure.", "run_times": ["relaxations with a learned potential, and not DFT (120 atoms): 54 s on one shared H100.", "search for poses with the learned potential PET-MAD-S 1.6.0 and D3 (120 atoms): 987 s on 16 vCPUs (AMD EPYC).", "r²SCAN+rVV10 first steps from several poses in the DFT code, 3 runs (120 atoms): 544 to 988 s each on 8 vCPUs (AMD EPYC, Intel Xeon).", "r²SCAN+rVV10 relaxation, 4 runs (120 atoms): 122 to 420 s each on 8 vCPUs (AMD EPYC, Intel Xeon).", "run in the DFT code that needed more memory, 3 runs: 444 to 758 s each on 8 vCPUs (AMD EPYC).", "r²SCAN+rVV10 single point, 2 runs (120 atoms): 451 to 664 s each on 16 vCPUs (AMD EPYC, Intel Xeon).", "r²SCAN+rVV10 single point, 2 runs (120 atoms): 500 to 521 s each on 8 vCPUs (AMD EPYC).", "rev-vdW-DF2 relaxation (120 atoms): 215 s on 8 vCPUs (AMD EPYC).", "rev-vdW-DF2 single point (120 atoms): 134 s on 8 vCPUs (AMD EPYC).", "vdW-DF2 relaxation (120 atoms): 854 s on 8 vCPUs (AMD EPYC).", "vdW-DF2 single point (120 atoms): 106 s on 16 vCPUs (AMD EPYC)."]}